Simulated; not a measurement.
{"formula": "Ba4AsOTe", "space_group": "Cmcm", "property": "optical response and colour of a metal", "method": {"name": "r²SCAN+rVV10", "program": "dft", "known_error": "In our tests on 21 metals, its reflectance near 633 nm missed the measured one by 4 percentage points in the median, but by 19 to 28 in copper, TiN and AuAl₂, and in an earlier test by 38 in VN."}, "notes": ["The spectrum is that of independent particles, without local fields or spin–orbit coupling. The free electrons' damping isn't calculated, but taken as 0.1 eV. The transitions between bands are smeared by 0.1 eV, and their lifetimes, which would smooth peaks and dips, are left out.", "A reflectance is a flat surface's at normal incidence, and the colour is that of its mirror reflection in daylight. They and ε are means over polarisations. The film is free-standing and has that mean ε, and the sunlight is AM1.5G. The sphere is far smaller than the wavelength, and a value for a range is a mean over photon energy.", "The lowest plasmon is taken as the first energy at which ε₁ rises through zero with an ε₂ under 2, or under 5 if that zero is sharp. The strongest peak of energy loss can lie far higher."], "values": {"unscreened_plasma_energy_of_free_electrons_eV": 2.03, "least_unscreened_plasma_energy_over_polarisations_eV": 1.48, "polarisation_of_plasmon_and_onset": "along c", "lowest_plasmon_eV": 1.34, "interband_onset_eV": null, "width_of_clear_window_above_plasmon_eV": 0.0, "reflectance_percent": {"450 nm": 27, "550 nm": 25, "633 nm": 18, "650 nm": 17}, "permittivity_at_633_nm": {"ε1": 6.2, "ε2": 0.88}, "interband_ε2": {"0.5 eV": 9.6, "0.75 eV": 8.1, "1 eV": 7.3, "1.25 eV": 2.0, "1.5 eV": 1.3, "2 eV": 1.0, "3 eV": 5.6, "5 eV": 5.4}, "colour_CIELAB": {"L*": 56, "a*": -5, "b*": -5, "C*": 7}, "sunlight_absorbed_by_an_opaque_piece_percent": 74, "daylight_through_a_10_nm_film_percent": 68, "width_of_hyperbolic_range_eV": 0.0, "absorption_of_a_small_sphere_in_water_um2_per_um3": {"400 to 700 nm": 8.6, "700 to 1350 nm": 12}, "mean_interband_ε2_from_800_to_2500_nm": 5.4}, "structure": {"cell": {"a": 7.256, "b": 18.063, "c": 7.249}, "sites": [["Ba", "4c", 0, 0.0591, 0.25], ["Ba", "4c", 0, 0.4164, 0.25], ["Ba", "8d", 0.25, 0.25, 0], ["As", "4c", 0, 0.8817, 0.25], ["O", "4c", 0, 0.273, 0.25], ["Te", "4c", 0, 0.611, 0.25]], "relaxed_in": "r²SCAN+rVV10", "starting_structure": "a calculated one from the Alexandria database"}, "ground_state": {"method": "r²SCAN+rVV10", "program": "dft", "energy_above_hull_meV_per_atom": 81, "magnetic_order": "none"}, "notes_on_the_results": {"notes": ["The free electrons' plasma energy is 2.03 eV (2.0 along a, 1.5 along b and 2.5 along c). The plasmon is given for light polarised along c, where the crystal conducts best. With the transitions between bands, the lowest plasmon lies at 1.34 eV, where that polarisation's ε₁ rises through zero and ε₂, with the free electrons' part, is 1.7. By axis, the lowest plasmons are: none under 8 eV (a zero at 1.29 eV is too damped) along a, 1.14 eV (a zero at 0.53 eV is too damped) along b and 1.34 eV along c.", "Up to 8 eV, the mean ε₂ of the transitions between bands has local peaks of 5.5 at 2.8 eV and 7.3 at 4.5 eV. For light polarised along c, the ε₂ of the transitions between bands is already over 1 at 0.3 eV, the lowest energy that is looked at, so no onset is given. But it falls under 1 higher up. Counting only energies below 5 eV, it stays there longest from 1.54 eV, and that stretch ends at 2.08 eV. It is over 1 at the plasmon, so no clear window, in which it would stay under 1, opens there.", "At 633 nm, depending on the polarisation, it reflects 16% along a, 23% along b and 16% along c, a contrast of 8 points by the unrounded values.", "Between 0.5 and 5 eV, a small sphere of it in water absorbs with its most prominent peak at 1.17 eV, where its cross-section for each volume is 26 μm² per μm³ and ε is −2.8 + 3.2i for the polarisation that absorbs most. By 5 eV that cross-section has risen further, to 60. The sphere's plasmon needs ε₁ near −3.5 and a small ε₂.", "From 5.95 eV to 6.88 eV, ε₁ is negative for one polarisation and positive for another, and that is the widest of several such stretches. But to count as hyperbolic it has to be larger in size than ε₂ in both, and no such range is 0.05 eV wide. Within that stretch it comes nearest at 6.41 eV, where ε is −0.48 + 3.9i along a, 0.68 + 3.8i along b and −0.73 + 4.0i along c."]}, "run_times": {"this_property": ["r²SCAN+rVV10 single point with independent-particle optics (14 atoms, 120 k-points, 60-point k-mesh for the optics, 246 bands, k·p interpolation between the k-points): 1.8 min on 16 vCPUs (Intel Xeon)."]}}